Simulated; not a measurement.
{"formula": "Pb4Zr3TiO12", "space_group": "Cm", "property": "surface energy and band edges", "of": {"face": "(1 0 0)", "terminations": ["half a plane of O, with 2 O at 0.09 Å and Pb at 1.00 Å beneath it as cut", "half a plane of O, with 2 O at 1.35 Å and ZrTi at 1.57 Å beneath it as cut"]}, "method": {"name": "r²SCAN on a slab", "program": "dft"}, "notes": ["The cut leaves half of one plane on each side, and a face that ends in a whole plane can have very different values.", "The slab's two sides differ, so its energy and stress are their means, and any pair of numbers is in the order of the terminations.", "The slab is bare and stoichiometric. A learned potential (PET-OMat) chose its cut.", "The values leave out spin–orbit coupling.", "The remaining notes are on the crystal's structure and ground state.", "In a wide-gap oxide of Ti, V, Nb, Ta, Mo or W, the gap in r²SCAN is typically 0 to 15% below the measured edge of absorption, by our tests.", "With spin–orbit coupling a gap in r²SCAN is usually too narrow, so it needn't be nearer the real one than the gap without."], "caution": "Some of these results are doubtful; see the notes after them.", "values": {"mean_surface_energy_J_per_m2": null, "ionisation_energy_eV": null, "electron_affinity_eV": null}, "structure": {"cell": {"a": 11.717, "b": 11.62, "c": 4.187, "beta": 91.04}, "sites": [["Pb", "2a", 0, 0, 0], ["Pb", "2a", 0.4882, 0, 0.0007], ["Pb", "4b", 0.2388, 0.2431, 0.9941], ["Zr", "2a", 0.7169, 0, 0.5518], ["Zr", "4b", 0.4684, 0.2524, 0.5506], ["Ti", "2a", 0.2217, 0, 0.5313], ["O", "2a", 0.2031, 0, 0.1003], ["O", "2a", 0.697, 0, 0.0725], ["O", "4b", 0.0772, 0.3811, 0.5991], ["O", "4b", 0.085, 0.1171, 0.6028], ["O", "4b", 0.324, 0.1224, 0.5955], ["O", "4b", 0.3277, 0.3656, 0.5997], ["O", "4b", 0.4475, 0.2468, 0.0699]], "relaxed_in": "r²SCAN", "starting_structure": "a calculated one from the Open Quantum Materials Database", "slab": {"atoms": 60, "thickness_A": 17.6, "surface_cell": {"a": 4.19, "b": 11.62, "gamma": 90.0}}}, "ground_state": {"method": "r²SCAN", "program": "dft", "energy_above_hull_meV_per_atom": 34, "magnetic_order": "none"}, "notes_on_the_results": {"notes": ["As cut, the slab has an electric field inside, from a polar cut or from charge that passes between its sides, and it wasn't relaxed. Another termination of this face needn't have one. Such a field tilts a slab's levels, and makes its energy depend on its thickness. So its figures are unreliable, and none is given as a value.", "The cut breaks 6.2 Pb–O (2.38 to 2.46 Å), 6.2 Zr–O (2.05 to 2.15 Å) and 2.1 Ti–O (2.13 Å) bonds per nm², besides 6.2 Pb–O (2.82 to 2.96 Å) contacts, for the two new faces together."], "on_the_method": {"known_error": "None applies, since it gives no value."}}, "run_times": {"this_property": ["The learned potential PET-OMat, first guess at the structure, which DFT may not use (20 atoms): 13 s on 4 vCPUs (AMD EPYC).", "The learned potential PET-OMat, screening and relaxations of candidate slabs, 4 runs (at most 128 atoms): from 2.5 min (1 face) to 10 min (13 faces) on 16 vCPUs, summing to 20 min.", "r²SCAN single point, 16 runs: from 17 s (40 atoms, 3×3×3 k-mesh) to 11 min (120 atoms, 49 k-points, cell with vacuum) on 16 vCPUs (AMD EPYC), summing to 38 min.", "r²SCAN single point, 5 runs: from 26 s (20 atoms, 54 k-points) to 38 s (40 atoms, 6 k-points, cell with vacuum) on 4 vCPUs (AMD EPYC), summing to 2.7 min.", "r²SCAN relaxation in a fixed cell, 5 runs (cell with vacuum): from 38 s (40 atoms, 8 k-points, 8 steps) to 85 s (80 atoms, 4 k-points, 9 steps) on 16 vCPUs (AMD EPYC), summing to 5.0 min.", "r²SCAN single point with band energies, 2 runs (60 atoms, 10 k-points, bands at 26 k-points, cell with vacuum): 73 to 89 s each on 16 vCPUs (AMD EPYC).", "r²SCAN single point with band energies, 2 runs (20 atoms, bands at 1 k-point): 13 s (30 k-points) and 15 s (24 k-points) on 4 vCPUs (AMD EPYC).", "HSE06 single point with band energies (20 atoms, 24 k-points, bands at 2 k-points): 43 s on 16 vCPUs (AMD EPYC).", "HSE06 single point, 2 runs (40 atoms, 6 k-points, cell with vacuum): 11 to 12 min each on 16 vCPUs (AMD EPYC).", "Together these used 24 vCPU-hours.", "These runs were for 6 cuts of its faces together."]}}